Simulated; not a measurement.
{"formula": "BaSrNiRh", "space_group": "R3m", "property": "plasma frequency and Fermi velocity", "method": {"name": "r²SCAN+rVV10", "program": "The DFT code and BoltzTraP2 26.3.1", "known_error": "In our tests on 28 metals, its plasma frequencies missed the measured ones by 13% in the median and were mostly too high, most of all in the magnets Fe and FeSn, at 1.7 and 2.6 times the measured."}, "notes": ["BoltzTraP2 interpolated the bands from 213 irreducible k-points. The sums over the Fermi surface are at 300 K, without spin–orbit coupling. The plasma frequency is Drude's, unscreened. All electrons are taken to have one mean free path λ, which isn't calculated. Correlations that make electrons heavier are left out.", "These are the figures of the magnetic order that is given, and can change much with that order."], "caution": "The crystal's structure or ground state is in some doubt; see the notes after the results.", "values": {"plasma_frequency_eV": 2.32, "rms_fermi_velocity_1e5_m_per_s": 3.41, "resistivity_times_mean_free_path_1e-16_ohm_m2": 37.1, "lowest_plasma_frequency_eV": 1.63, "highest_plasma_frequency_eV": 2.6, "resistivity_times_mean_free_path_along_best_axis_1e-16_ohm_m2": 28.7, "resistivity_times_mean_free_path_along_worst_axis_1e-16_ohm_m2": 90.4, "spin_polarisation_of_current_percent": 45}, "structure": {"cell": {"a": 4.221, "c": 24.45}, "sites": [["Ba", "3a", 0, 0, 0], ["Sr", "3a", 0, 0, 0.1627], ["Ni", "3a", 0, 0, 0.7513], ["Rh", "3a", 0, 0, 0.4169]], "relaxed_in": "r²SCAN+rVV10", "starting_structure": "a calculated one from the Alexandria database"}, "ground_state": {"method": "r²SCAN+rVV10", "program": "dft", "energy_above_hull_meV_per_atom": 7, "magnetic_order": "ferromagnetic", "kind_of_order_is_decided_in_this_method": false}, "notes_on_the_results": {"notes": ["The plasma frequency is 2.60 eV in the ab plane and 1.63 along c, with a root mean square of 2.32.", "The resistivity times λ is 28.7 × 10⁻¹⁶ Ω m² in the ab plane and 90.4 along c, with a harmonic mean of 37.1.", "The mean plasma frequency is 1.98 eV for the majority spin and 1.21 eV for the minority spin, which add in squares. In these sums the two spins have 0.21 and 0.35 states per eV and atom, with root-mean-square velocities of 4.72 and 2.26 × 10⁵ m/s. With one relaxation time, the current's spin polarisation is 45%, in favour of the majority spin.", "The remaining notes are on the crystal's structure and ground state.", "The magnetic order is undecided, since a rougher run with opposed spins, which are slight within the atomic spheres, ended near or below parallel spins and wasn't followed up. DFT often gives a metal weak moments that the real one lacks, so this one's may not be real."]}, "run_times": {"this_property": ["r²SCAN+rVV10 single point with band energies, 3 runs (4 atoms, 2,048 k-points, spin-polarised): from 28 s (bands at 80 k-points) to 34 s (bands at 320 k-points) on 16 vCPUs (AMD EPYC), summing to 91 s.", "BoltzTraP2, band interpolation and Boltzmann transport, 2 runs (4 atoms, 9 bands): 7 s (80 irreducible k-points) and 8 s (213 irreducible k-points) on 4 vCPUs (Intel Xeon).", "Together these used 25 vCPU-minutes."]}}